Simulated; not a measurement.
{"step": "CH3C(C)CH3* → CH3C(C)CH2* + H*", "face": "Ru(10-15)", "about": "Part of a network of reactions for the thermal atomic layer deposition of Ru on itself. The slab was cut from the crystal at rev-vdW-DF2's lattice (a = 2.711, c = 4.276 Å), and is 7.2 Å thick, with its lowest 50% of atoms held. It has narrow (0001) terraces, between steps of both close-packed sorts. In rev-vdW-DF2's tests of this slab with Cl, CO and an adatom, a finer k-mesh than the energies' moved an energy of adsorption by up to 0.01 eV (0.6%), a wider cell (where the site was the same) by 0.01 eV (0.6%), and more held layers by 0.13 eV (7.0%), where the percentages are of those energies' mean size.", "method": "Plane-wave PAW DFT in our DFT code. rev-vdW-DF2 made the structures and vibrations, from starts that learned potentials proposed, and r²SCAN+rVV10, optB88-vdW and RPBE are single points on those structures. optB88-vdW is close kin to rev-vdW-DF2, so their agreement shows little, and RPBE has no dispersion, so it binds large fragments too weakly. A star marks what is adsorbed. Each fragment is alone in its cell on a clean face, where a film that grows is crowded and rough. Energies are electronic, with no zero-point energy unless they say so. The slab is Ru80, with its lowest 40 atoms held, in a cell of 1.35 nm² by 22.5 Å, with a dipole correction. Its k-mesh is 2×2 shifted for structures and 3×3 for energies, which are extrapolated from a Gaussian smearing of 0.2 eV. Each energy had a search for lower electronic states. rev-vdW-DF2's also tested for a magnet, and the other methods have spin only where it found one. Wavenumbers are with the slab held still, so by the reduced mass the stretch of a bond to one of its atoms is too low, by up to about half where that atom is much the lighter. Reactants and products are each at their lowest found, and apart, from runs that aren't among those timed here. Atoms count as bonded within 1.22 times the sum of their covalent radii plus 0.1 Å, and hollows of different stacking aren't told apart.", "search": "The learned potential PET-MAD began 18 scans and 40 guesses with the bonds half made, and refined the lowest, which it also tried at 24 other places. Another learned potential climbed from 32 copies of the lowest tops. DFT tried 1 of the lowest paths, and a lower one may exist. Moves between sites and conformers are taken to be faster than the step. One calculator jumped between all these structures, which is the likely cause of any warning on its trajectory's energy.", "known_errors": ["Against 15 barriers of small molecules on Ru, Rh, Ir and NiAl, derived from measurements (three are those of functionals that match molecular beams, one of them RPBE), the mean absolute error was 0.41 eV (46% of the mean size) in rev-vdW-DF2, 0.50 (55%) in r²SCAN+rVV10, 0.35 (39%) in optB88-vdW and 0.16 (18%) in RPBE. On average rev-vdW-DF2 put the 7 from the gas 0.56 eV (77%) too low, the 5 splittings on the surface 0.29 eV (31%) too low and the 3 recombinations 0.28 eV (22%) too high. In rev-vdW-DF2, 29 differences between them of over 0.2 eV (0.87 on average) were 58% off, and 86% had the right sign. So rev-vdW-DF2 missed our pass mark (0.2 eV and 25%, with differences under 50% off and 85% right in sign). RPBE met it. Trends between faces are barely tested. No measured case had a halogen, a precursor or a large ligand, or was on Mo or a silicide.", "A random 162 steps were searched again on PET-MAD alone, about three times as hard and from another seed. In rev-vdW-DF2 its top was over 0.1 eV lower (about 14% of a typical barrier) in 24, and that much higher in 11. Only 10 of the lower ones were converged saddles that lead to the products, and those were at most 0.5 eV lower.", "As a test of the program alone, VASP made r²SCAN+rVV10 single points on the same structures for 1099 steps of smaller fragments without spin. Its barriers differed from our DFT code's by a mean 0.004 eV (0.6% of their mean size), and by at most 0.03."], "outcome": "The top is a saddle that was converged on DFT's forces, with a negative curvature along its mode. DFT relaxations from its two sides gave the structures before and after it. Those could stop at 0.05 eV/Å, so either may be a shelf and no true minimum.", "top_above_the_reactants_eV": {"rev-vdW-DF2": 0.04, "r²SCAN+rVV10": 0.04, "optB88-vdW": 0.07, "RPBE": 0.06, "range": "0.03 eV, of values near zero (0.03 eV without RPBE)"}, "reaction_energy_eV": {"rev-vdW-DF2": -0.68, "r²SCAN+rVV10": -0.73, "optB88-vdW": -0.68, "RPBE": -0.64, "range": "0.09 eV, 13% of their mean size (0.05 eV without RPBE)", "signs": "agree"}, "rates": {"about": "By transition-state theory, at kT/h over the highest in free energy of the top and the two sides, with no tunnelling, diffusion or count of equivalent paths. Where two fragments meet, a constant is per site, and is to be multiplied by both coverages. The adsorbate's atoms vibrate harmonically on a rigid slab, with imaginary modes and those under 50 cm⁻¹ raised to that, which understates the entropy of what is loosely bound.", "°C": [200, 300, 400], "forward": {"rev-vdW-DF2_zero_point_change_to_the_top_eV": -0.08, "rev-vdW-DF2_prefactor_over_the_top_at_300_°C_per_s": "4.3e+12", "log10_rate_constant_per_s": {"rev-vdW-DF2": [13.0, 12.9, 12.9], "r²SCAN+rVV10": [13.0, 13.0, 12.9], "optB88-vdW": [12.7, 12.7, 12.7], "RPBE": [12.7, 12.8, 12.8], "range": [0.3, 0.3, 0.2], "range_without_RPBE": [0.3, 0.3, 0.2]}}, "backward": {"rev-vdW-DF2_zero_point_change_to_the_top_eV": 0.01, "rev-vdW-DF2_prefactor_over_the_top_at_300_°C_per_s": "7.9e+12", "log10_rate_constant_per_s": {"rev-vdW-DF2": [5.1, 6.5, 7.4], "r²SCAN+rVV10": [4.5, 6.0, 7.0], "optB88-vdW": [4.7, 6.2, 7.2], "RPBE": [5.2, 6.6, 7.5], "range": [0.7, 0.6, 0.5], "range_without_RPBE": [0.6, 0.5, 0.4]}}}, "in_rev-vdW-DF2": {"apart": {"CH3C(C)CH3*": "C to 3 Ru; C to 2 Ru; C to 1 Ru (×2); H to 1 Ru (×2)", "CH3C(C)CH2*": "C to 3 Ru; C to 2 Ru; C to 1 Ru (×2); H to 1 Ru", "H*": "H to 2 Ru"}, "along_the_path": {"before": {"eV_against_the_top_on_the_structures_mesh": -0.05, "parting_C3–H6_Å": 1.19, "bonded": "C to 3 Ru; C to 2 Ru; C to 1 Ru (×2); H to 1 Ru (×2)"}, "top": {"eV_against_the_top_on_the_structures_mesh": 0.0, "parting_C3–H6_Å": 1.39, "bonded": "C to 3 Ru; C to 2 Ru; C to 1 Ru (×2); H to 1 Ru (×2)"}, "after": {"eV_against_the_top_on_the_structures_mesh": -0.62, "parting_C3–H6_Å": 2.84, "bonded": "C to 3 Ru; C to 2 Ru; C to 1 Ru (×2); H to 3 Ru; H to 1 Ru"}}, "at_the_top": {"bonds_to_the_slab_Å": {"C1–Ru(s)": [2.04, 2.04, 2.05], "C2–Ru(s)": [2.33, 2.49], "C3–Ru(s)": [2.27], "H6–Ru(s)": [1.76], "C7–Ru(s)": [2.46], "H8–Ru(s)": [1.9]}, "own_bonds_Å": {"C1–C2": 1.47, "C2–C3": 1.48, "C3–H6": 1.39, "C2–C7": 1.52, "C7–H8": 1.17}, "bader_charge_e": -0.63, "bader_charges_e": {"C1": -0.5, "C2": -0.11, "C3": -0.11, "C7": -0.05}, "work_function_eV": {"clean": 4.87, "with_it": 4.36}, "d_band_centre_of_the_bonded_atoms_when_clean_eV": -1.45, "largest_move_of_a_slab_atom_Å": 0.13, "wavenumbers_cm-1": "694i 104 170 198 235 283 353 364 420 507 541 598 814 901 946 1027 1071 1129 1156 1220 1295 1372 1394 1540 1635 2163 2936 2959 3034 3046", "structure_Å": "C1 0.00 0.00 -0.05; C2 0.94 0.01 1.08; C3 1.28 -1.29 1.72; H4 0.46 -2.02 1.68; H5 1.72 -1.19 2.73; H6 2.17 -2.22 1.18; C7 1.07 1.25 1.93; H8 1.53 2.23 1.49; H9 0.06 1.64 2.16; H10 1.63 1.06 2.86; Ru(s) 0.13 1.44 -1.49; Ru(s) 0.43 -1.36 -1.51; Ru(s) -1.95 -0.20 -0.63; Ru(s) 2.40 1.65 -0.10; Ru(s) 2.67 -1.07 -0.06"}}, "run_times": ["a search for a fragment's poses with the learned potential PET-MAD (90 atoms): 440 s on 16 vCPUs (AMD EPYC).", "a search for a step's saddles with the learned potential PET-MAD (90 atoms): 918 s on 16 vCPUs (Intel Xeon).", "rev-vdW-DF2 search for a saddle and its ends in our DFT code, with the learned potential PET-MAD choosing the steps (90 atoms): 478 s on 16 vCPUs (AMD EPYC).", "rev-vdW-DF2 relaxation of a slab in our DFT code (80 atoms): 45 s on 16 vCPUs (AMD EPYC).", "rev-vdW-DF2 single point on a slab in our DFT code, with a search for lower electronic states, 3 runs (80 to 90 atoms): 29 to 407 s each on 16 vCPUs (AMD EPYC).", "r²SCAN+rVV10 single point on a slab in our DFT code, with a search for lower electronic states, 2 runs (80 to 90 atoms): 156 to 310 s each on 16 vCPUs (AMD EPYC, Intel Xeon).", "optB88-vdW single point on a slab in our DFT code, with a search for lower electronic states, 2 runs (80 to 90 atoms): 54 to 228 s each on 16 vCPUs (AMD EPYC, Intel Xeon).", "RPBE single point on a slab in our DFT code, with a search for lower electronic states, 2 runs (80 to 90 atoms): 37 to 47 s each on 16 vCPUs (AMD EPYC).", "searches for saddles and their ends with a learned potential, and not DFT (90 atoms): 26 s on one shared H100.", "rev-vdW-DF2 force constants of an adsorbate by finite differences in our DFT code, 2 runs (90 atoms): 639 to 693 s each on 16 vCPUs (AMD EPYC)."]}